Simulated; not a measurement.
{"formula": "Ni2P", "space_group": "Pnma", "property": "relaxed structure and formation energy", "method": {"name": "r²SCAN", "program": "dft", "known_error": "On compounds other than oxides and halides in our tests, it missed measured formation enthalpies by 0.06 eV per atom and volumes by 1.6% on average. Its competing phases and elements may have used any of our builds. Put on one zero, their energies agreed within 0.13 meV per atom in nine of ten, but about one magnetic run in fifty ended in another state."}, "notes": ["A learned potential took the relaxation's first steps, and DFT finished it. No distortion of lower symmetry was looked for, except any that an order of spins or orbitals brings, so the crystal may be unstable against one.", "The hull is built from a list of measured and predicted phases of these elements, in the same method. Most of those were relaxed by a learned potential and then loosely by DFT, which in a few left the potential's cell as it was.", "In our tests the cohesive energies of 22 transition metals missed by 0.4 eV per atom on average, and a compound carries its elements' errors in proportion.", "The states at the Fermi level are averaged over about 0.1 eV.", "A label such as Ni1 counts that element's sites, in the structure's order.", "The formation energy is relative to ferromagnetic fcc Ni and black P (measured enthalpies usually start from red P or else from white P, which lies higher)."], "caution": "Some of these results are doubtful; see the notes after them.", "structure": {"cell": {"a": 5.714, "b": 3.485, "c": 6.616}, "sites": [["Ni", "4c", 0.0278, 0.25, 0.1613], ["Ni", "4c", 0.1402, 0.25, 0.5636], ["P", "4c", 0.2509, 0.25, 0.8761]], "relaxed_in": "r²SCAN", "before_relaxation": {"source": "a calculated one from the Open Quantum Materials Database", "space_group": "Pnma", "cell": {"a": 5.738, "b": 3.498, "c": 6.682}, "sites": [["Ni", "4c", 0.028, 0.25, 0.1616], ["Ni", "4c", 0.1407, 0.25, 0.5635], ["P", "4c", 0.2506, 0.25, 0.8759]]}}, "values": {"formation_energy_eV_per_atom": -0.469, "energy_above_hull_meV_per_atom": 55, "cohesive_energy_eV_per_atom": 4.7, "band_gap_eV": 0.0, "states_at_fermi_level_per_eV_per_atom": 0.66, "unenhanced_sommerfeld_coefficient_mJ_per_K2_per_mol_of_atoms": 1.57, "density_g_per_cm3": 7.48, "volume_Å3_per_atom": 10.98, "magnetic_order": "none", "dimensions_of_bonding": 3, "is_polar": false, "nearest_neighbours_Å": {"Ni–P": 2.16}, "neighbours": {"Ni1": "5 P (1 at 2.28, 2 at 2.37 and 2 at 2.58 Å) and 8 Ni at 2.66 to 2.77 Å", "Ni2": "4 P (1 at 2.16, 2 at 2.23 and 1 at 2.26 Å) and 8 Ni at 2.51 to 2.74 Å [NiP₄ tetrahedron, angles 97 to 117°]", "P": "9 Ni at 2.16 to 2.58 Å"}, "lowest_mixture_of_other_formulas": [{"formula": "Ni12P5", "space_group": "I4/m", "share_of_atoms": 0.691, "formation_energy_eV_per_atom": -0.485, "structure_is_from": "the Materials Project"}, {"formula": "Ni11P8", "space_group": "C2/c", "share_of_atoms": 0.309, "formation_energy_eV_per_atom": -0.505, "structure_is_by_analogy": true}], "energy_above_that_mixture_meV_per_atom": 22}, "measured": ["Measured on Ni2P (P-62m): band gap 0 eV (metallic, no gap).", "Measured on Ni2P (P-62m): density 7.33 g/cm³ (300 K).", "Measured on Ni2P (hexagonal, P-62m): density 7.33 g/cm³ (theoretical density).", "Measured on Ni2P (hexagonal, P-62m): formation enthalpy -184.9 kJ/mol (298 K).", "Measured on Ni2P (P-62m): formation enthalpy -44 kcal/mol (298 K).", "Measured on Ni2P (P-62m): volume 11.17 Å³/atom (diffraction)."], "notes_on_the_results": {"notes": ["Through its 5 P, Ni1 shares edges with 12 Ni, and corners with 16 Ni (Ni–P–Ni 114 to 145°). Through its 4 P, Ni2 shares edges with 8 Ni, and corners with 16 Ni (Ni–P–Ni 103 to 145°).", "The crystal lies 55 meV per atom above another structure of this formula, one from Alexandria in space group Fm-3m. That structure has a formation energy of −0.524 eV per atom and 11.8 Å³ per atom, and is listed with 3 atoms in its primitive cell. On its own mesh of k-points, that structure's gap is zero in r²SCAN.", "Another structure of this formula, a measured one (COD 1537576) in space group P-62m, lies 22 meV per atom below the crystal.", "The relaxed crystal is itself among the listed phases, one built by analogy with a form of Co₂P.", "No lower state came from starting with parallel or opposed spins."]}, "run_times": {"relaxation_and_ground_state": ["The learned potential PET-OMat, first guess at the structure, which DFT may not use (12 atoms): 9 s on 4 vCPUs (AMD EPYC).", "r²SCAN single point, 8 runs (12 atoms): from 19 s (240 k-points, light settings) to 71 s (240 k-points, spin-polarised, light settings) on 4 vCPUs (Intel Xeon), summing to 5.8 min.", "r²SCAN single point, 3 runs (spin-polarised, light settings): from 13 s (12 atoms, 240 k-points) to 31 s (24 atoms, 120 k-points) on 16 vCPUs (Intel Xeon), summing to 67 s.", "r²SCAN relaxation (12 atoms, 320 k-points, 6 steps): 15 s on 16 vCPUs (Intel Xeon).", "r²SCAN single point with band energies (12 atoms, 320 k-points, bands at 282 k-points): 21 s on 16 vCPUs (Intel Xeon).", "Together these used 51 vCPU-minutes."]}}